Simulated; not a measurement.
{"formula": "Na4Au2BiP", "space_group": "Amm2", "property": "electric field gradients and quadrupole couplings", "method": {"name": "r²SCAN", "program": "dft", "known_error": "These runs use's own PAW data, which differ from the ground state's."}, "notes": ["Spin–orbit coupling is left out, which can move the gradients at and beside Au and Bi. In our tests it moved some heavy elements' by next to nothing, and Bi's in Bi₂Se₃ by over half.", "The remaining notes are on the crystal's structure and ground state.", "The ground state's two gaps alone don't show whether spin–orbit coupling has inverted the bands.", "Without spin–orbit coupling, the gap in r²SCAN of a compound of Pb, Bi or Po can be far wider than the real one, as it is in PbTe and Bi₂Te₃.", "With spin–orbit coupling a gap in r²SCAN is usually too narrow, unless the bands are inverted, so it needn't be nearer the real one than the gap without."], "caution": "Some of these results are doubtful; see the notes after them.", "structure": {"cell": {"a": 5.776, "b": 9.06, "c": 7.382}, "sites": [["Na", "4d", 0, 0.1745, 0], ["Na", "4e", 0.5, 0.1866, 0.3028], ["Au", "4c", 0.2499, 0, 0.6931], ["Bi", "2a", 0, 0, 0.371], ["P", "2b", 0.5, 0, 0.9512]], "relaxed_in": "r²SCAN", "starting_structure": "a calculated one from the Open Quantum Materials Database"}, "values": {"sites": {"Na1": {"Vzz_1e21_V_per_m2": 0.44, "asymmetry": 0.86, "isotope": "23Na", "quadrupole_coupling_size_MHz": 1.1, "highest_NQR_line_MHz": 0.616}, "Na2": {"Vzz_1e21_V_per_m2": -0.72, "asymmetry": 0.36, "isotope": "23Na", "quadrupole_coupling_size_MHz": 1.82, "highest_NQR_line_MHz": 0.93}, "Au": {"Vzz_1e21_V_per_m2": -42.5, "asymmetry": 0.51, "isotope": "197Au", "quadrupole_coupling_size_MHz": 562, "highest_NQR_line_MHz": 293}, "Bi": {"Vzz_1e21_V_per_m2": -29.8, "asymmetry": 0.92, "Vzz_axis": "along b", "isotope": "209Bi", "quadrupole_coupling_size_MHz": 304, "highest_NQR_line_MHz": 47.1}, "P": {"Vzz_1e21_V_per_m2": -3.64, "asymmetry": 0.39}}}, "ground_state": {"method": "r²SCAN", "program": "dft", "energy_above_hull_meV_per_atom": 18, "magnetic_order": "none"}, "notes_on_the_results": {"notes": ["The gradients are for atoms at rest. Vzz is the tensor's principal value of largest size. A coupling is the size of eQVzz/h, for the isotope's tabulated quadrupole moment Q (Stone, IAEA, INDC(NDS)-0833, 2021, and for Bi arXiv:2503.19488). A site's number counts its element's sites in the structure's order.", "By Löwdin's projections in the DFT code, Bi's p orbital along the axis of Vzz holds 1.59 electrons, and the two across it 1.41 each on average. These counts move charge from anions to cations, so they compare only between sites with like neighbours, and to about 0.03 electron. In our tests an imbalance of under 0.2 electron followed the gradient poorly.", "The gradient at Au is less sure than the known error says. Those of linear gold(I) were 11 to 38% too small, and those of square-planar gold(III) up to 1.9 mm/s off, most of all where the measured one is near zero.", "Where the asymmetry is near 1, Vzz's sign and axis say little."]}, "run_times": {"this_property": ["r²SCAN single point with electric field gradients (8 atoms, 200 k-points): 22 s on 4 vCPUs (Intel Xeon).", "r²SCAN single point (8 atoms, 200 k-points): 30 s on 4 vCPUs (Intel Xeon).", "Together these used 3.5 vCPU-minutes."]}}